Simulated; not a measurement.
{"formula": "Eu3Ag2In9", "space_group": "Immm", "property": "orbital make-up of the electronic states", "method": {"name": "r²SCAN, with Löwdin's projections of the states", "program": "our DFT code", "known_error": "In our tests on 61 crystals, our DFT code and VASP agreed within 0.05 eV on a centre and 1 point on a share nine times in ten, but another choice of orbitals often changes a share by 10 to 60% of itself, and typically moves a centre by 0.1 eV, or by 0.3 for an early metal's d and 0.7 for a metal's p."}, "notes": ["Our DFT code projects the states on free atoms' orbitals, made orthogonal by Löwdin's method, and our own script averages over energy, so counts and shares are approximate.", "A shell's centre is the mean energy of the middle 80% of its filled states, over all its element's atoms, and its marks are the means around their 10% and 90% points. Its count includes its share of the bonds, so a formally empty shell has one too.", "Energies are from the Fermi level, and states are counted down to −12 eV, or −17 for Eu 5d, In 5s and In 5p. A shell may have gaps between its marks, so its centre is a mean and needn't be a level. Weight in a distant band can pull a mark far out, and the centre too.", "Densities of states are of both spins, and are converged to about 5%, except beside narrow peaks and in dips. Those at the Fermi level are averaged over about 0.1 eV, so beside a steep edge they take in its tail.", "The rest of the states lies in shells that aren't named, such as most elements' outer s, or in no orbital, as between the atoms. Most metals' empty p shells aren't projected on, so their neighbours' counts and shares take in part of that weight.", "The d shell of Eu is wide enough to take in part of the neighbours' states, so its weight in the filled states and at the Fermi level can be too high.", "These states are calculated without spin–orbit coupling, which would split Eu 4f and In 5p.", "The remaining notes are on the crystal's structure and ground state.", "r²SCAN puts Eu's filled 4f levels too high, which narrows the gap of a compound of divalent Eu or closes it, and its volume can be 5% too small.", "r²SCAN can choose the wrong magnetic order in a metal."], "caution": "The crystal's structure or ground state is in some doubt; see the notes after the results.", "structure": {"cell": {"a": 4.789, "b": 10.713, "c": 13.919}, "sites": [["Eu", "2a", 0, 0, 0], ["Eu", "4i", 0, 0, 0.3018], ["Ag", "4h", 0, 0.1807, 0.5], ["In", "2d", 0.5, 0, 0.5], ["In", "8l", 0, 0.2845, 0.1416], ["In", "8l", 0, 0.3667, 0.3492]], "relaxed_in": "r²SCAN", "starting_structure": "a calculated one from the Open Quantum Materials Database"}, "values": {"filled_shells": {"Eu 5d": {"electrons_per_atom": 1.6, "centre_eV": -2.82, "lower_mark_eV": -7.1, "upper_mark_eV": -0.5}, "Eu 4f": {"electrons_per_atom": 6.9, "centre_eV": -0.41, "lower_mark_eV": -0.5, "upper_mark_eV": -0.3}, "Ag 4d": {"electrons_per_atom": 9.8, "centre_eV": -5.23, "lower_mark_eV": -5.8, "upper_mark_eV": -4.4}, "In 5s": {"electrons_per_atom": 1.0, "centre_eV": -6.0, "lower_mark_eV": -8.5, "upper_mark_eV": -2.3}, "In 5p": {"electrons_per_atom": 2.1, "centre_eV": -2.94, "lower_mark_eV": -7.0, "upper_mark_eV": -0.8}}, "states_at_the_fermi_level_per_eV_per_atom": 0.29, "mean_states_per_eV_per_atom_in_ranges_from_the_fermi_level": {"−1.5 to 0 eV": 1.38, "−0.3 to 0 eV": 0.49, "0 to 0.3 eV": 0.33, "0 to 1.5 eV": 0.4}, "shares_at_the_fermi_level_percent": {"In 5p": 40, "Eu 5d": 23, "Eu 4f": 21, "In 5s": 9, "Ag 4d": 2, "the rest": 6}, "states_at_the_fermi_level_per_eV_per_atom_of_its_element": {"Eu 5d": 0.32, "Eu 4f": 0.29, "Ag 4d": 0.035, "In 5s": 0.041, "In 5p": 0.18}}, "ground_state": {"method": "r²SCAN", "program": "our DFT code", "energy_above_hull_meV_per_atom": 0, "magnetic_order": "antiferromagnetic", "kind_of_order_is_decided_in_this_method": false}, "notes_on_the_results": {"notes": ["Within 1.5 eV of the Fermi level the density of states, per eV and atom and averaged over about 0.1 eV, is highest (6.68) at −0.40 eV. It stays above half of that from −0.53 to −0.28 eV. Within 1.5 eV of the Fermi level it is lowest (0.29) at the Fermi level.", "The remaining notes are on the crystal's structure and ground state.", "The magnetic order is undecided, since the lowest states are too close to rank with confidence."]}, "run_times": {"this_property": ["Our DFT code, r²SCAN single point with density of states (28 atoms, 192 k-points, 784-point k-mesh for the density of states, spin-polarised): 20 min on 16 vCPUs (AMD EPYC)."]}}